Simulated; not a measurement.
{"formula": "Sr2Ir2Ge", "space_group": "C2/c", "property": "optical response and colour of a metal", "method": {"name": "r²SCAN", "program": "dft", "known_error": "In our tests on 21 metals, its reflectance near 633 nm missed the measured one by 4 percentage points in the median, but by 19 to 28 in copper, TiN and AuAl₂, and in an earlier test by 38 in VN."}, "notes": ["The spectrum is that of independent particles, without local fields or spin–orbit coupling. The free electrons' damping isn't calculated, but taken as 0.1 eV. The transitions between bands are smeared by 0.1 eV, and their lifetimes, which would smooth peaks and dips, are left out.", "A reflectance is a flat surface's at normal incidence, and the colour is that of its mirror reflection in daylight. They and ε are means over polarisations. The film is free-standing and has that mean ε, and the sunlight is AM1.5G. The sphere is far smaller than the wavelength, and a value for a range is a mean over photon energy.", "The lowest plasmon is taken as the first energy at which ε₁ rises through zero with an ε₂ under 2, or under 5 if that zero is sharp. The strongest peak of energy loss can lie far higher. Over 8 eV ε₁ often grazes zero, so the plasmon can be many eV wide, and another zero could have counted. Its energy hasn't been tested against measurement."], "values": {"unscreened_plasma_energy_of_free_electrons_eV": 1.81, "least_unscreened_plasma_energy_over_polarisations_eV": 1.15, "polarisation_of_plasmon_and_onset": "in the direction in which the crystal conducts best", "lowest_plasmon_eV": 12.19, "interband_onset_eV": null, "reflectance_percent": {"450 nm": 43, "550 nm": 45, "633 nm": 43, "650 nm": 43}, "permittivity_at_633_nm": {"ε1": 6.7, "ε2": 15}, "interband_ε2": {"0.5 eV": 25, "0.75 eV": 22, "1 eV": 22, "1.25 eV": 18, "1.5 eV": 17, "2 eV": 15, "3 eV": 13, "5 eV": 6.1}, "colour_CIELAB": {"L*": 73, "a*": -2, "b*": 1, "C*": 2}, "sunlight_absorbed_by_an_opaque_piece_percent": 54, "daylight_through_a_10_nm_film_percent": 29, "width_of_hyperbolic_range_eV": 0.0, "absorption_of_a_small_sphere_in_water_um2_per_um3": {"400 to 700 nm": 13, "700 to 1350 nm": 5.4}, "mean_interband_ε2_from_800_to_2500_nm": 20}, "structure": {"cell": {"a": 9.849, "b": 6.149, "c": 7.703, "beta": 100.82}, "sites": [["Sr", "8f", 0.1463, 0.1356, 0.1382], ["Ir", "8f", 0.1377, 0.3514, 0.51], ["Ge", "4e", 0, 0.5703, 0.25]], "relaxed_in": "r²SCAN", "starting_structure": "a calculated one from the Open Quantum Materials Database"}, "ground_state": {"method": "r²SCAN", "program": "dft", "energy_above_hull_meV_per_atom": 0, "magnetic_order": "none"}, "notes_on_the_results": {"notes": ["The free electrons' plasma energy is 1.81 eV (2.6 at 6° from c, 1.4 along b and 1.2 nearly perpendicular to the bc plane). The plasmon is given for light polarised in the direction in which the crystal conducts best. That polarisation's ε₁ first rises through zero at 0.60 eV, but with an ε₂ of 22 that is too damped to count as a plasmon. The lowest zero that is sharp, or has little loss, is the plasmon at 12.19 eV.", "For light polarised in the direction in which the crystal conducts best, the ε₂ of the transitions between bands is already over 1 at 0.3 eV, the lowest energy that is looked at, so no onset is given. A clear window, in which it stays under 1 just above the plasmon, is looked for only where the plasmon lies under 5 eV.", "At 633 nm, by axis, ε is 3.3 + 19i at 19° from a, 6.9 + 8.5i along b and 9.9 + 18i at 30° from c. Depending on the polarisation, the reflectance runs from 33 to 52%, a contrast of 19 points.", "The absorption of a small sphere of it in water has no strong, clear peak between 0.5 and 5 eV, but rises to 78 μm² per μm³ by 5 eV. The sphere's plasmon needs ε₁ near −3.5 and a small ε₂.", "From 5.28 eV to 8 eV, the highest that is looked at, ε₁ is negative for one polarisation and positive for another, and that is the widest of several such stretches. But to count as hyperbolic it has to be larger in size than ε₂ in both, and no such range is 0.05 eV wide. Within that stretch it comes nearest at 5.89 eV, where ε is −1.1 + 5.8i nearly perpendicular to the ab plane and 0.89 + 4.8i along b."]}, "run_times": {"this_property": ["r²SCAN single point with independent-particle optics (10 atoms, 288 k-points, 105 empty bands, k·p interpolation between the k-points): 53 min on 16 vCPUs (AMD EPYC)."]}}